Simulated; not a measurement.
{"formula": "Mn4Fe8GeSi3", "space_group": "R-3m", "property": "orbital make-up of the electronic states", "method": {"name": "r²SCAN, with Löwdin's projections of the states", "program": "our DFT code", "known_error": "In our tests on 61 crystals, our DFT code and VASP agreed within 0.05 eV on a centre and 1 point on a share nine times in ten, but another choice of orbitals often changes a share by 10 to 60% of itself, and typically moves a centre by 0.1 eV, or by 0.3 for an early metal's d and 0.7 for a metal's p."}, "notes": ["Our DFT code projects the states on free atoms' orbitals, made orthogonal by Löwdin's method, and our own script averages over energy, so counts and shares are approximate.", "A shell's centre is the mean energy of the middle 80% of its filled states, over all its element's atoms, and its marks are the means around their 10% and 90% points. Its count includes its share of the bonds, so a formally empty shell has one too.", "Energies are from the Fermi level, and states are counted down to −12 eV, or −17 for Ge 4s, Ge 4p and Si 3p. A shell may have gaps between its marks, so its centre is a mean and needn't be a level. Weight in a distant band can pull a mark far out, and the centre too.", "Densities of states are of both spins, and are converged to about 5%, except beside narrow peaks and in dips. Those at the Fermi level are averaged over about 0.1 eV, so beside a steep edge they take in its tail.", "The rest of the states lies in shells that aren't named, such as most elements' outer s, or in no orbital, as between the atoms. Most metals' empty p shells aren't projected on, so their neighbours' counts and shares take in part of that weight.", "The remaining notes are on the crystal's structure and ground state.", "r²SCAN puts the magnetic metals Cr, Fe and Co too low in energy beside many of their compounds, so one that has been made can seem unstable, most of all where that element is among its competing phases.", "r²SCAN can give a metal moments that are too large, or that the real one lacks, and can choose the wrong order."], "structure": {"cell": {"a": 3.95, "c": 38.967}, "sites": [["Mn", "6c", 0, 0, 0.1255], ["Mn", "6c", 0, 0, 0.3759], ["Fe", "6c", 0, 0, 0.0648], ["Fe", "6c", 0, 0, 0.1868], ["Fe", "6c", 0, 0, 0.3125], ["Fe", "6c", 0, 0, 0.4374], ["Ge", "3a", 0, 0, 0], ["Si", "3b", 0, 0, 0.5], ["Si", "6c", 0, 0, 0.2495]], "relaxed_in": "r²SCAN", "starting_structure": "a calculated one from the Materials Project"}, "values": {"filled_shells": {"Mn 3d": {"electrons_per_atom": 5.8, "centre_eV": -2.57, "lower_mark_eV": -4.9, "upper_mark_eV": -0.9}, "Fe 3d": {"electrons_per_atom": 7.1, "centre_eV": -1.95, "lower_mark_eV": -4.3, "upper_mark_eV": -0.5}, "Ge 4s": {"electrons_per_atom": 1.4, "centre_eV": -10.17, "lower_mark_eV": -11.5, "upper_mark_eV": -5.4}, "Ge 4p": {"electrons_per_atom": 3.2, "centre_eV": -4.67, "lower_mark_eV": -6.6, "upper_mark_eV": -2.0}, "Si 3p": {"electrons_per_atom": 3.2, "centre_eV": -4.64, "lower_mark_eV": -6.6, "upper_mark_eV": -2.0}}, "states_at_the_fermi_level_per_eV_per_atom": 0.54, "mean_states_per_eV_per_atom_in_ranges_from_the_fermi_level": {"−1.5 to 0 eV": 1.36, "−0.3 to 0 eV": 0.72, "0 to 0.3 eV": 0.43, "0 to 1.5 eV": 0.57}, "shares_at_the_fermi_level_percent": {"Fe 3d": 71, "Mn 3d": 21, "Si 3p": 3, "Ge 4p": 1, "the rest": 4}, "states_at_the_fermi_level_per_eV_per_atom_of_its_element": {"Mn 3d": 0.46, "Fe 3d": 0.77, "Ge 4s": 0.009, "Ge 4p": 0.087, "Si 3p": 0.089}}, "ground_state": {"method": "r²SCAN", "program": "our DFT code", "energy_above_hull_meV_per_atom": 111, "magnetic_order": "antiferromagnetic"}, "notes_on_the_results": {"notes": ["Within 1.5 eV of the Fermi level the density of states, per eV and atom and averaged over about 0.1 eV, is highest (2.39) at −1.15 eV. It stays above half of that from −2.23 to −0.78 eV, which reaches beyond those 1.5 eV. Within 1.5 eV of the Fermi level it is lowest (0.40) at +0.25 eV."]}, "run_times": {"this_property": ["Our DFT code, r²SCAN single point with density of states (16 atoms, 10×10×10 k-mesh, 19×19×19 k-mesh for the density of states, spin-polarised): 8.1 min on 16 vCPUs (AMD EPYC)."]}}